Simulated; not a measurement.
{"formula": "Rb2SrCr2O8", "space_group": "R-3m", "property": "surface energy and band edges", "of": {"face": "(0 1 -1 8)", "termination": "2 O, with RbO at 0.29 Å beneath it as cut"}, "method": {"name": "r²SCAN on a slab, with HSE06 for the band edges that are marked so", "program": "dft", "known_error": "In our tests on ten faces, ionisation energies were on average 0.4 eV off in HSE06 and 0.8 in r²SCAN, and up to 1.1 and 1.7 too low (MgO), and seven faces' affinities 0.3 and 0.4 eV off on average, and up to 0.9 and 1.2; the surface energy is untested."}, "notes": ["The band edges are the crystal's own, and leave out the face's states in the gap.", "The cut isn't flat, but goes round some atoms.", "The cut breaks 18.5 Rb–O (2.75 to 3.04 Å) and 2.3 Sr–O (2.61 Å) bonds per nm², besides 2.3 Sr–O (3.31 Å) contacts, for the two new faces together.", "The slab is bare and stoichiometric. A learned potential (PET-OMat) chose its cut and starting positions, from which r²SCAN relaxed it, with its middle held. A reconstruction may have been missed.", "The remaining notes are on the crystal's structure and ground state.", "In a chromate or an alkali metal's vanadate, the gap in r²SCAN can be too wide, as four were by 15 to 23% in our tests."], "caution": "Some of these results are doubtful; see the notes after them.", "structure": {"cell": {"a": 5.718, "c": 21.949}, "sites": [["Rb", "6c", 0, 0, 0.1984], ["Sr", "3a", 0, 0, 0], ["Cr", "6c", 0, 0, 0.3974], ["O", "6c", 0, 0, 0.3235], ["O", "18h", 0.1572, 0.8428, 0.5782]], "relaxed_in": "r²SCAN", "starting_structure": "a calculated one from the Materials Cloud three-dimensional crystals database, as copied in the data set Massive Atomic Diversity", "slab": {"atoms": 104, "thickness_A": 19.2, "surface_cell": {"a": 5.72, "b": 15.1, "gamma": 90.0}}}, "values": {"surface_energy_J_per_m2": null, "ionisation_energy_eV": 6.57, "electron_affinity_eV": 3.36, "ionisation_energy_hse06_eV": 7.3, "electron_affinity_hse06_eV": 2.93, "gap_at_face_eV": 3.02, "empty_surface_states_below_conduction_bottom_eV": 0.19, "tensile_surface_stress_averaged_over_directions_N_per_m": 0.1, "outer_atoms_move_out_from_slab_middle_A": {"O": -0.14}}, "ground_state": {"method": "r²SCAN", "program": "dft", "energy_above_hull_meV_per_atom": 0, "magnetic_order": "none"}, "notes_on_the_results": {"notes": ["Relaxed in a learned potential, the crystal would itself distort in this face's cell. That may have lowered the surface energy by up to 0.03 J/m², so it isn't given as a value. The slab's free planes may have distorted too, so its other values are less sure.", "The surface stress isn't converged with thickness: a thinner slab gives 0.4 N/m."]}, "run_times": {"this_property": ["The learned potential PET-OMat, first guess at the structure, which DFT may not use (13 atoms): 11 s on 4 vCPUs (AMD EPYC).", "The learned potential PET-OMat, screening and relaxations of candidate slabs, 4 runs (at most 128 atoms): from 1.7 min (1 face) to 6.5 min (13 faces) on 16 vCPUs, summing to 15 min.", "r²SCAN relaxation in a fixed cell, 7 runs (cell with vacuum): from 21 s (39 atoms, 6 k-points, 6 steps) to 93 s (104 atoms, 6 k-points, 7 steps) on 16 vCPUs (AMD EPYC), summing to 5.3 min.", "r²SCAN single point, 8 runs (cell with vacuum): from 16 s (39 atoms, 12 k-points) to 72 s (104 atoms, 8 k-points) on 16 vCPUs (AMD EPYC), summing to 3.8 min.", "r²SCAN single point, 5 runs: from 13 s (13 atoms, 72 k-points) to 41 s (39 atoms, 6 k-points, cell with vacuum) on 4 vCPUs (AMD EPYC), summing to 1.8 min.", "r²SCAN single point with band energies, 3 runs (cell with vacuum): from 46 s (65 atoms, 16 k-points, bands at 26 k-points) to 1.9 min (104 atoms, 8 k-points, bands at 18 k-points) on 16 vCPUs (AMD EPYC), summing to 3.5 min.", "r²SCAN single point with band energies, 2 runs (13 atoms, bands at 1 k-point): 5 s (25 k-points) and 6 s (49 k-points) on 4 vCPUs (AMD EPYC).", "HSE06 single point with band energies (13 atoms, 25 k-points, bands at 2 k-points): 11 s on 16 vCPUs (AMD EPYC).", "HSE06 single point, 2 runs (cell with vacuum): 52 s (39 atoms, 6 k-points) and 79 s (65 atoms, 3 k-points) on 16 vCPUs (AMD EPYC).", "Together these used 8.2 vCPU-hours.", "These runs were for 4 cuts of its faces together."]}}